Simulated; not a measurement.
{"formula": "ZrSi2", "space_group": "Cmcm", "property": "relaxed structure and ground state", "method": {"name": "PBEsol", "program": "dft", "in_general": "The crystal is relaxed with density functional theory in a plane-wave PAW code, using PBEsol, a GGA functional, with spin. DFT starts from a learned potential's guess (PET-MAD or PET-OMat) where that lies near the starting structure, and from the starting structure too where the guess goes far. A few collinear magnetic orders are tried wherever a moment survives, and the relaxation keeps the starting symmetry unless such an order lowers it. All this is at 0 K, for perfectly ordered crystals, without zero-point energy, spin–orbit coupling, a Hubbard U or long-range dispersion forces."}, "structure": {"cell": {"a": 3.674, "b": 14.568, "c": 3.656}, "sites": [["Zr", "4c", 0, 0.1048, 0.25], ["Si", "4c", 0, 0.446, 0.25], ["Si", "4c", 0, 0.7498, 0.25]], "relaxed_in": "PBEsol", "starting_structure": "a measured one from the Crystallography Open Database", "before_relaxation": {"space_group": "Cmcm", "cell": {"a": 3.706, "b": 14.735, "c": 3.672}, "sites": [["Zr", "4c", 0, 0.1054, 0.25], ["Si", "4c", 0, 0.4478, 0.25], ["Si", "4c", 0, 0.7504, 0.25]]}}, "values": {"volume_Å3_per_atom": 16.31, "density_g_per_cm3": 5.0, "formation_energy_eV_per_atom": -0.76, "band_gap_eV": 0.0, "magnetic_order": "none"}, "measured": ["Measured at an unlisted temperature: a = 3.706 Å, b = 14.735 Å and c = 3.672 Å (Zatorska et al., Journal of Alloys and Compounds 346, 154, 2002; COD 1532424). The relaxed volume is 2.4% smaller. In the measured cell, the relaxed fractional coordinates put every atom within 0.03 Å of its measured place."], "notes_on_the_results": {"notes": ["Relaxed ZrSi₂: space group Cmcm, 6 atoms in the primitive cell, 16.31 Å³ per atom, 5.00 g/cm³", "Neighbours: Zr has 10 Si (4 at 2.69, 4 at 2.80 and 2 at 2.95 Å) and 6 Zr (2 at 3.56, 2 at 3.66 and 2 at 3.67 Å). Si1 has 2 Si at 2.41 Å (99° apart) and 6 Zr (4 at 2.69 and 2 at 2.95 Å). Si2 has 4 Si at 2.59 Å and 4 Zr at 2.80 Å.", "Formation energy: −0.760 eV per atom, from hcp Zr (space group P6_3/mmc) and Si (space group Fd-3m).", "Magnetism: no moments. No lower state came from starting with parallel spins.", "Band gap (PBEsol): none, so it is a metal. Its electrons could fill whole bands, but these overlap the next by at least 1.02 eV. The density of states at the Fermi level, averaged over about 0.1 eV, is 0.21 per eV per atom."]}, "run_times": {"this_calculation": ["PBEsol single point, 5 runs (6 atoms): from 2 s (320 k-points, light settings) to 6 s (320 k-points, spin-polarised, light settings) on 4 vCPUs (AMD EPYC), summing to 18 s.", "PBEsol relaxation (6 atoms, 384 k-points, 6 steps): 24 s on 4 vCPUs (Intel Xeon).", "PBEsol relaxation (6 atoms, 896 k-points, 4 steps): 10 s on 16 vCPUs (Intel Xeon).", "PBEsol single point with band energies (6 atoms, 448 k-points, bands at 369 k-points): 9 s on 4 vCPUs (AMD EPYC).", "Together these used 6.1 vCPU-minutes."]}}